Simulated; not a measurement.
{"formula": "TlCr5S8", "space_group": "C2/m", "property": "dielectric response", "method": {"name": "r²SCAN finite displacements for the vibrations and the Born charges, by forces and Berry phases, and PBEsol+U (U = 2.8 eV on Cr) perturbation theory for the electronic permittivity, at 0 K, in its magnetic order", "program": "dft", "known_error": "In our tests on magnetic insulators, nearly all with a U, PBEsol's electronic permittivity on its own structures was typically 17% above the measured one (17 crystals, whose mean errors ran from 5 to 40%), and in CrN, where it stood in as it does here, both permittivities were about 35% above those of one measured film."}, "notes": ["The indices and the reflectance, at normal incidence, hold well below the gap and above the vibrations, and the polarisability is by Clausius and Mossotti's relation. A single permittivity is a mean over directions, and the single index and the reflectance follow from the mean electronic permittivity. The principal indices are listed lowest first, and the birefringence is their spread.", "Tensors have x along a and y in the plane of a and b, and a Born tensor is that of the atom at its site's listed position, with a row for each direction of the field. An element's sites are numbered in the structure's order.", "The listed frequencies are harmonic, at Γ and transverse, with each degenerate set given once. Stability away from Γ wasn't calculated.", "The values leave out spin–orbit coupling.", "The remaining notes are on the crystal's structure and ground state.", "r²SCAN can choose the wrong magnetic order, or give one to a crystal that really has none."], "caution": "Some of these results are doubtful; see the notes after them.", "structure": {"cell": {"a": 17.769, "b": 3.48, "c": 8.686, "beta": 104.87}, "sites": [["Tl", "2a", 0, 0, 0], ["Cr", "2d", 0, 0.5, 0.5], ["Cr", "4i", 0.1573, 0, 0.4794], ["Cr", "4i", 0.2051, 0, 0.8326], ["S", "4i", 0.0745, 0, 0.6547], ["S", "4i", 0.2615, 0, 0.3448], ["S", "4i", 0.3292, 0, 0.0138], ["S", "4i", 0.4142, 0, 0.6737]], "relaxed_in": "r²SCAN", "starting_structure": "a calculated one from the Materials Project"}, "values": {"static_permittivity": null, "electronic_permittivity": 11.6, "ionic_permittivity": null, "refractive_index": 3.4, "principal_refractive_indices": [3.249, 3.431, 3.517], "birefringence": 0.268, "reflectance_below_the_gap": 0.298, "electronic_polarisability_Å3_per_formula_unit": 48.3, "static_permittivity_tensor": null, "electronic_permittivity_tensor": [[11.0, 0, 0.6], [0, 12.4, 0], [0.6, 0, 11.4]], "born_charges_e": [{"site": "Tl", "mean": 2.41, "tensor": [[2.53, 0, 0.02], [0, 1.82, 0], [0.13, 0, 2.87]]}, {"site": "Cr1", "mean": 2.22, "tensor": [[2.98, 0, 0.16], [0, 2.71, 0], [-0.12, 0, 0.96]]}, {"site": "Cr2", "mean": 2.4, "tensor": [[2.68, 0, 0.03], [0, 3.05, 0], [0.16, 0, 1.48]]}, {"site": "Cr3", "mean": 2.45, "tensor": [[1.27, 0, 0.36], [0, 2.7, 0], [0.45, 0, 3.39]]}, {"site": "S1", "mean": -1.73, "tensor": [[-2.34, 0, -0.39], [0, -1.14, 0], [-0.48, 0, -1.72]]}, {"site": "S2", "mean": -2.14, "tensor": [[-1.35, 0, 0.31], [0, -3.01, 0], [0.44, 0, -2.05]]}, {"site": "S3", "mean": -1.58, "tensor": [[-1.47, 0, -0.2], [0, -1.75, 0], [-0.27, 0, -1.53]]}, {"site": "S4", "mean": -1.71, "tensor": [[-1.54, 0, -0.19], [0, -2.1, 0], [-0.32, 0, -1.49]]}], "infrared_active_frequencies_cm-1": [15, 25, 40, 100, 105, 130, 147, 177, 189, 252, 255, 297, 304, 308, 310, 322, 332, 348, 349, 357, 378], "permittivity_that_each_adds": null, "other_optical_frequencies_cm-1": [121, 122, 148, 156, 173, 228, 259, 265, 280, 280, 297, 301, 305, 306, 328, 333, 353, 377], "highest_polar_longitudinal_frequency_cm-1": 387}, "ground_state": {"method": "r²SCAN", "program": "dft", "energy_above_hull_meV_per_atom": 0, "magnetic_order": "antiferromagnetic"}, "notes_on_the_results": {"notes": ["Those differ slightly, which adds to the error of any difference between the runs, and can by itself fail a check.", "Perturbation theory here doesn't take r²SCAN with spin, so the electronic permittivity is PBEsol+U's, on the same structure. HSE06 gave no electronic permittivity. The response to a field didn't converge with the k-points of our usual mesh, and no finer one was run. So PBEsol stood in for HSE06, with a U of 2.8 eV on Cr. In our tests PBEsol+U's value was 8 to 34% above HSE06's in seven magnets, and 81% in one with a narrow gap, so it doesn't compare well with another crystal's in HSE06.", "The static permittivity is too unsure to count as a result. A polar vibration, at 15 cm⁻¹, is too near zero to tell whether the crystal would distort, since for such a vibration a real frequency under 20 cm⁻¹ can't be told from an imaginary one. As calculated, the static permittivity would be 35.7 along b, and from 21.4 to 27.7 in the plane of a and c, with a mean of 28.3. The polar vibrations' mean frequency, weighted by what each adds and taken over inverse squares, is only roughly 21 cm⁻¹.", "The lowest optical vibration's kinetic energy is 72% Tl, 14% S and 14% Cr, and the highest one's 58% S and 42% Cr.", "With so narrow a gap the electronic permittivity can be far off.", "The structure's symmetry forbids piezoelectricity.", "For comparison, the crystal was relaxed again and calculated wholly in PBEsol, with a U of 2.8 eV on Cr. Its volume there is 2.1% smaller. Its gap on the k-mesh is then 0.72 eV. That gives a mean electronic permittivity of 11.92 and no firm static one, with the lowest vibration at 13 cm⁻¹. That relaxation, and any run in PBEsol with phonons or Berry phases, count in this record's times, but not in its values.", "A separate calculation in HSE06, on the structure that is given, and free to go on to a finer k-mesh, gave a mean electronic permittivity of 8.70.", "The remaining notes are on the crystal's structure and ground state.", "Against the structure on which the magnetic orders were first compared, the lowest one's relaxation strains the crystal by up to 1.4% and shifts atoms by up to 0.09 Å.", "Without a U, the gap in r²SCAN of a compound with moments on an open d shell can be several times too narrow."]}, "run_times": {"this_property": ["r²SCAN finite-difference Γ-point phonons with their ground state (28 atoms, 54 k-points, spin-polarised): 28 min on 16 vCPUs (Intel Xeon).", "r²SCAN single point with Berry-phase polarisation, 29 runs (28 atoms, 11×11×11 k-mesh, spin-polarised): 3.5 to 22 min each on 32 vCPUs (Intel Xeon), summing to 5.6 h.", "HSE06 single point (28 atoms, 20 k-points, spin-polarised): 1.9 min on 16 vCPUs (Intel Xeon).", "HSE06 DFPT permittivity and Born charges with their ground state (28 atoms, 20 k-points, spin-polarised): 1.9 h on 32 vCPUs (Intel Xeon).", "PBEsol+U single point, 3 runs (28 atoms, spin-polarised): from 11 s (40 k-points) to 22 s (96 k-points) on 16 vCPUs, summing to 55 s.", "PBEsol+U single point with band energies, 6 runs (28 atoms, 96 k-points, spin-polarised): from 38 s (bands at 15 k-points) to 2.2 min (bands at 99 k-points) on 16 vCPUs, summing to 6.4 min.", "PBEsol+U DFPT permittivity and Born charges with their ground state (28 atoms, 54 k-points, further k-points of its own for the field's response, spin-polarised): 4.4 min on 16 vCPUs (Intel Xeon).", "r²SCAN finite-difference Γ-point phonons with their ground state (28 atoms, 180 k-points, spin-polarised): 3.0 h on 16 vCPUs (Intel Xeon).", "PBEsol+U relaxation, 2 runs (28 atoms, spin-polarised): 25 s (54 k-points, 7 steps) and 28 s (96 k-points, 2 steps) on 16 vCPUs (AMD EPYC).", "PBEsol+U DFPT Γ-point phonons, permittivity and Born charges with their ground state (28 atoms, 54 k-points, further k-points of its own for the field's response, spin-polarised): 9.2 min on 16 vCPUs (Intel Xeon).", "PBEsol+U DFPT Γ-point phonons with their ground state (28 atoms, 180 k-points, spin-polarised): 28 min on 16 vCPUs (Intel Xeon).", "Together these used 310 vCPU-hours."]}}